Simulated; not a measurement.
{"material": "amorphous Zr₀.₈Ta₀.₂O₂.₁ on monolayer WS₂", "family": "amorphous insulators on monolayer channels", "design": {"channel": "WS2", "host": "Zr", "guest": "Ta", "share": 0.2, "nitrogen": 0}, "what": "one periodic stack of amorphous Zr₀.₈Ta₀.₂O₂.₁ and monolayer WS₂, with two interfaces", "formula": "Ta8W12Zr32H8O88S24", "method": "A stack is periodic, with one perfect trigonal prismatic sheet of 12 formula units between the two faces of a film of the insulator. The film was melted and quenched alone by the learned potential PET-MAD, with every mass set to 25 u, and four hydrogens on each face, which extra anions balance (two H₂O in an oxide). Restraints kept it within 21 Å, the anions apart, and each hydrogen on an anion near its face. That potential, with D3's dispersion, laid the sheet on the film and set the stack's height. Then r²SCAN+rVV10 relaxed its atoms for up to about eight steps at Γ, and r²SCAN at one other k-point lined up the sheet and the film's middle by the potentials at their atoms. The insulator's edges are medians over 6 cells of the glass alone, which PET-MAD quenched and r²SCAN relaxed. They are from PBE0 with 1/ε∞ of exact exchange, in one snapshot of PET-MAD's zero-point and 300 K vibrations. The sheet is cut from the 2H crystal, as r²SCAN+rVV10 relaxes that. Its edges are the free sheet's in HSE06, each moved as spin–orbit coupling moves r²SCAN's. The code is our DFT code, but for the crystal, the spin–orbit shifts and the glass's ε∞, which are VASP's.", "check_against_measurements": {"summary": "This method failed its check, against 20 barriers for holes by photoemission on MoS₂ and WS₂ of one or more layers. A change of insulator was 1.31 eV off (root mean square), where 0.5 was allowed and predicting no change gives 1.28. The values were 1.0 eV off, and the worst, one each of TiO₂ and ZnO, 2.5 eV. Three changes of channel on silica were 0.95 eV off, against 0.57. Six conduction edges by internal photoemission were from 0.4 eV too low to 1.4 eV too high. These figures are from before hydrogen was tethered to the anions in the melt. The channel's gap, which the barrier for electrons subtracts, is unchecked, as are the density, the permittivity and the bonds.", "properties": {}}, "caveats": ["The barriers rest on the dipoles of the film's faces, which the potential and the assumed amount of hydrogen set, and the standard errors leave that out. The potential feels no long-range field, and nothing keeps a film unpolarised. So a stack's barriers are for the film's middle, between faces whose own can differ by 2 eV. An insulator that is grown on a sheet may meet it quite differently, and its screening of the sheet's gap isn't included.", "A stack has a gap if r²SCAN gives it over 0.3 eV at its one k-point. The others are averaged in, and the mean is unsound if they are the majority.", "By our own rule, a cell is partly crystallised if its cations' strongest Bragg peak is over half a perfect crystal's. Glassy ones have 0.15 to 0.4 of it, and some lie between.", "The hybrid's gaps of these glasses can miss those of real films by about 2 eV either way. Silica's is 9.9 eV against a measured 8.9 (Afanas'ev and Stesmans, 2000).", "The quick quench leaves defects in some films, such as molecules of water, or silicon with under four anions."], "against_photoemission": "This very pair wasn't compared. In the check's ZrO₂ on monolayer WS₂, the barrier for holes is 0.57 eV below one group's measured value. This design may miss by another amount.", "this_stack": {"electron_barrier_ev": 0.928, "hole_barrier_ev": 2.534, "r2scan_gap_at_one_k_point_ev": 2.487}, "mean_of_all_stacks": {"electron_barrier_ev": 1.223, "hole_barrier_ev": 2.236, "percent_with_a_gap": 100.0}, "partly_crystallised": false, "strongest_bragg_peak_of_the_cations": 0.25, "closest_pair_across_without_hydrogen": {"atoms": "S–O", "angstrom": 2.95}, "hydrogens_on_no_anion": 0, "oxygens_with_two_or_more_hydrogens": 0, "quench_ps": 14.4, "structure_from_learned_potential": {"lattice_angstrom": [[10.97, 0.0, 0.0], [-5.485, 9.5, 0.0], [0.0, 0.0, 27.62]], "sites_fractional": [["W", 0.1781, 0.6725, 0.0642], ["S", 0.8444, 0.339, 0.0075], ["S", 0.845, 0.339, 0.1207], ["W", 0.3451, 0.0056, 0.0642], ["S", 0.0116, 0.6724, 0.0077], ["S", 0.0116, 0.6727, 0.1208], ["W", 0.1776, 0.173, 0.0637], ["S", 0.8451, 0.8392, 0.0073], ["S", 0.8447, 0.8401, 0.1206], ["W", 0.3454, 0.5065, 0.0636], ["S", 0.0114, 0.1726, 0.0071], ["S", 0.0109, 0.1723, 0.1199], ["W", 0.5112, 0.8392, 0.0641], ["S", 0.1778, 0.5057, 0.0074], ["S", 0.1782, 0.5045, 0.1203], ["W", 0.5126, 0.3394, 0.0634], ["S", 0.1777, 0.0056, 0.0083], ["S", 0.1783, 0.0073, 0.1204], ["W", 0.6786, 0.6732, 0.064], ["S", 0.3449, 0.3392, 0.0071], ["S", 0.3468, 0.3406, 0.1191], ["W", 0.8442, 0.0056, 0.0637], ["S", 0.5118, 0.673, 0.0073], ["S", 0.5112, 0.6722, 0.1205], ["W", 0.6778, 0.1722, 0.0642], ["S", 0.3444, 0.8392, 0.0076], ["S", 0.3445, 0.8394, 0.1208], ["W", 0.845, 0.5059, 0.0642], ["S", 0.5113, 0.1717, 0.0074], ["S", 0.5109, 0.1733, 0.1205], ["W", 0.0104, 0.8384, 0.0642], ["S", 0.6791, 0.5066, 0.0073], ["S", 0.6776, 0.5059, 0.1205], ["W", 0.0108, 0.3384, 0.0638], ["S", 0.6773, 0.0058, 0.0073], ["S", 0.678, 0.0059, 0.1206], ["Zr", 0.8501, 0.1013, 0.4714], ["Zr", 0.4114, 0.9146, 0.6784], ["O", 0.6776, 0.2233, 0.5235], ["O", 0.1943, 0.8996, 0.4012], ["O", 0.6505, 0.9469, 0.4998], ["O", 0.459, 0.8824, 0.2612], ["O", 0.1051, 0.5, 0.5582], ["O", 0.4337, 0.2875, 0.6604], ["Ta", 0.2727, 0.968, 0.5879], ["Zr", 0.2509, 0.8777, 0.4762], ["O", 0.743, 0.4672, 0.6794], ["O", 0.6896, 0.0391, 0.3352], ["O", 0.1966, 0.0426, 0.4767], ["Zr", 0.4015, 0.109, 0.3925], ["O", 0.9254, 0.5713, 0.3771], ["O", 0.6441, 0.1261, 0.6943], ["O", 0.9898, 0.8128, 0.7194], ["Zr", 0.9049, 0.7629, 0.5406], ["O", 0.4855, 0.396, 0.3608], ["O", 0.293, 0.7954, 0.619], ["O", 0.1536, 0.8433, 0.8163], ["O", 0.3572, 0.5865, 0.5201], ["O", 0.3098, 0.4347, 0.43], ["O", 0.0445, 0.1758, 0.4313], ["O", 0.5232, 0.816, 0.6784], ["O", 0.6978, 0.7131, 0.5497], ["O", 0.7886, 0.2629, 0.6153], ["O", 0.2681, 0.1369, 0.5728], ["O", 0.2767, 0.1624, 0.8], ["Zr", 0.2977, 0.2609, 0.466], ["O", 0.2025, 0.6827, 0.3157], ["O", 0.4306, 0.9558, 0.3504], ["O", 0.9777, 0.2877, 0.6953], ["O", 0.5797, 0.2198, 0.348], ["Zr", 0.8822, 0.1593, 0.2939], ["O", 0.7225, 0.1628, 0.2558], ["O", 0.8293, 0.9536, 0.6989], ["Ta", 0.3688, 0.7037, 0.293], ["O", 0.8841, 0.8258, 0.6189], ["Zr", 0.5567, 0.7234, 0.5005], ["O", 0.1101, 0.2296, 0.3093], ["Zr", 0.3534, 0.2345, 0.7321], ["O", 0.5457, 0.3956, 0.7538], ["Zr", 0.6363, 0.8021, 0.7436], ["O", 0.4459, 0.6732, 0.7686], ["O", 0.753, 0.2905, 0.7905], ["Zr", 0.8916, 0.3748, 0.5523], ["O", 0.5981, 0.3572, 0.5845], ["O", 0.9979, 0.1199, 0.6335], ["O", 0.4259, 0.3885, 0.2639], ["O", 0.4427, 0.9833, 0.4396], ["O", 0.7511, 0.4413, 0.442], ["O", 0.9373, 0.2854, 0.353], ["Ta", 0.2385, 0.0218, 0.8441], ["Zr", 0.2718, 0.5833, 0.7339], ["O", 0.19, 0.6806, 0.4742], ["O", 0.498, 0.746, 0.4311], ["Zr", 0.3034, 0.6186, 0.5939], ["O", 0.9436, 0.3574, 0.4792], ["O", 0.9433, 0.7698, 0.4669], ["O", 0.0171, 0.3257, 0.2438], ["Zr", 0.651, 0.7633, 0.6212], ["O", 0.1222, 0.835, 0.5481], ["O", 0.2419, 0.1625, 0.3924], ["O", 0.472, 0.0614, 0.6189], ["Zr", 0.035, 0.9763, 0.4256], ["Zr", 0.6266, 0.2865, 0.6488], ["O", 0.7194, 0.4681, 0.2804], ["Zr", 0.0809, 0.7475, 0.3481], ["Zr", 0.1726, 0.49, 0.4804], ["O", 0.3291, 0.5831, 0.241], ["O", 0.711, 0.683, 0.245], ["O", 0.8646, 0.5641, 0.7675], ["O", 0.449, 0.3824, 0.5192], ["O", 0.6438, 0.9743, 0.7741], ["O", 0.3248, 0.0558, 0.9069], ["O", 0.4661, 0.5668, 0.6114], ["Zr", 0.4174, 0.366, 0.5932], ["Zr", 0.1464, 0.3269, 0.3739], ["O", 0.8353, 0.527, 0.5367], ["O", 0.7137, 0.9804, 0.6102], ["O", 0.1957, 0.2282, 0.2068], ["O", 0.9576, 0.9684, 0.5266], ["O", 0.6172, 0.5991, 0.4534], ["O", 0.448, 0.0583, 0.8305], ["O", 0.4583, 0.1596, 0.2692], ["O", 0.5051, 0.7924, 0.5718], ["Zr", 0.6022, 0.0253, 0.5585], ["O", 0.9447, 0.8275, 0.3727], ["O", 0.4744, 0.2417, 0.4512], ["O", 0.0764, 0.0095, 0.8736], ["O", 0.8261, 0.9319, 0.435], ["O", 0.4123, 0.0785, 0.7285], ["Zr", 0.8098, 0.115, 0.6656], ["Zr", 0.573, 0.9398, 0.3964], ["O", 0.2167, 0.5196, 0.6615], ["Zr", 0.7961, 0.6391, 0.4166], ["Ta", 0.1435, 0.3042, 0.6725], ["O", 0.5143, 0.7546, 0.3404], ["O", 0.1649, 0.9447, 0.6447], ["O", 0.6897, 0.6589, 0.3578], ["Zr", 0.5932, 0.119, 0.7716], ["O", 0.2533, 0.7686, 0.7195], ["O", 0.7211, 0.7042, 0.7775], ["O", 0.8963, 0.1767, 0.5443], ["Ta", 0.9969, 0.9379, 0.674], ["Zr", 0.6273, 0.3713, 0.5037], ["O", 0.3947, 0.9627, 0.534], ["O", 0.1141, 0.5517, 0.7743], ["O", 0.1462, 0.1308, 0.7011], ["Zr", 0.0641, 0.149, 0.5621], ["Zr", 0.4863, 0.5818, 0.3831], ["O", 0.2157, 0.3347, 0.6068], ["Zr", 0.2323, 0.3691, 0.2576], ["Zr", 0.0709, 0.7049, 0.7624], ["Ta", 0.5361, 0.3436, 0.3022], ["O", 0.3072, 0.4991, 0.3337], ["Zr", 0.8308, 0.7871, 0.3023], ["Ta", 0.5561, 0.0651, 0.2922], ["O", 0.1687, 0.297, 0.5117], ["O", 0.2767, 0.3855, 0.725], ["O", 0.8713, 0.9751, 0.2891], ["Ta", 0.7092, 0.5597, 0.7349], ["Zr", 0.8822, 0.3747, 0.4088], ["O", 0.0011, 0.7736, 0.2885], ["O", 0.6592, 0.6677, 0.6874], ["O", 0.7417, 0.1482, 0.4243], ["O", 0.1003, 0.4672, 0.4094], ["H", 0.2599, 0.1927, 0.2049], ["H", 0.7254, 0.5412, 0.2576], ["H", 0.9755, 0.36, 0.2209], ["H", 0.6291, 0.6607, 0.2262], ["H", 0.2708, 0.0481, 0.9357], ["H", 0.8132, 0.392, 0.786], ["H", 0.4874, 0.066, 0.8624], ["H", 0.9902, 0.9976, 0.8606]]}, "structure_after_r2scan": {"lattice_angstrom": [[10.97, 0.0, 0.0], [-5.485, 9.5, 0.0], [0.0, 0.0, 27.62]], "sites_fractional": [["W", 0.1999, 0.6821, 0.0734], ["S", 0.8659, 0.3484, 0.0167], ["S", 0.8671, 0.3486, 0.1303], ["W", 0.3671, 0.0153, 0.0735], ["S", 0.0333, 0.6819, 0.0166], ["S", 0.0334, 0.6821, 0.1305], ["W", 0.2002, 0.1828, 0.0731], ["S", 0.8665, 0.8483, 0.0166], ["S", 0.8669, 0.849, 0.1304], ["W", 0.3671, 0.5156, 0.073], ["S", 0.033, 0.1816, 0.0161], ["S", 0.0333, 0.1818, 0.1297], ["W", 0.5333, 0.8487, 0.0737], ["S", 0.2, 0.5156, 0.0164], ["S", 0.1994, 0.5143, 0.1298], ["W", 0.5339, 0.3488, 0.0731], ["S", 0.1999, 0.0151, 0.0169], ["S", 0.2, 0.0158, 0.1299], ["W", 0.7003, 0.6821, 0.0736], ["S", 0.3673, 0.3491, 0.0161], ["S", 0.3678, 0.3497, 0.1295], ["W", 0.8667, 0.0152, 0.0733], ["S", 0.534, 0.6828, 0.0167], ["S", 0.5331, 0.6815, 0.1304], ["W", 0.6998, 0.1817, 0.0737], ["S", 0.3669, 0.8486, 0.0167], ["S", 0.3663, 0.8485, 0.1305], ["W", 0.867, 0.5156, 0.0735], ["S", 0.5337, 0.1817, 0.0166], ["S", 0.5332, 0.1822, 0.1305], ["W", 0.0329, 0.8481, 0.0735], ["S", 0.7007, 0.5158, 0.0166], ["S", 0.6999, 0.5149, 0.1303], ["W", 0.033, 0.348, 0.073], ["S", 0.6996, 0.0152, 0.0168], ["S", 0.7004, 0.0152, 0.1305], ["Zr", 0.8444, 0.0977, 0.4689], ["Zr", 0.4011, 0.9114, 0.6756], ["O", 0.6697, 0.2219, 0.5204], ["O", 0.1881, 0.8987, 0.3989], ["O", 0.6443, 0.9447, 0.4973], ["O", 0.4512, 0.8793, 0.2591], ["O", 0.0971, 0.4987, 0.5559], ["O", 0.4248, 0.286, 0.6571], ["Ta", 0.2648, 0.9666, 0.5849], ["Zr", 0.2455, 0.8781, 0.4723], ["O", 0.7375, 0.4693, 0.6739], ["O", 0.6825, 0.0354, 0.332], ["O", 0.1877, 0.0402, 0.4744], ["Zr", 0.3989, 0.1115, 0.389], ["O", 0.9203, 0.57, 0.3744], ["O", 0.6413, 0.1333, 0.6918], ["O", 0.9778, 0.8076, 0.7157], ["Zr", 0.8968, 0.7604, 0.537], ["O", 0.4836, 0.3915, 0.3606], ["O", 0.2839, 0.7931, 0.6159], ["O", 0.1455, 0.8441, 0.8141], ["O", 0.3496, 0.5845, 0.5176], ["O", 0.3026, 0.4332, 0.4275], ["O", 0.0389, 0.1731, 0.4287], ["O", 0.5172, 0.8172, 0.6752], ["O", 0.6909, 0.7128, 0.5471], ["O", 0.778, 0.2586, 0.6114], ["O", 0.2585, 0.1345, 0.5701], ["O", 0.2782, 0.1618, 0.7981], ["Zr", 0.289, 0.2572, 0.4627], ["O", 0.1958, 0.6767, 0.3134], ["O", 0.4249, 0.956, 0.348], ["O", 0.9718, 0.2882, 0.6915], ["O", 0.5823, 0.2207, 0.3467], ["Zr", 0.8766, 0.1565, 0.2907], ["O", 0.7164, 0.1614, 0.253], ["O", 0.8223, 0.9528, 0.6954], ["Ta", 0.3616, 0.6982, 0.2898], ["O", 0.8809, 0.8287, 0.615], ["Zr", 0.5491, 0.721, 0.4977], ["O", 0.1022, 0.2243, 0.3086], ["Zr", 0.3451, 0.2304, 0.7296], ["O", 0.5429, 0.388, 0.7491], ["Zr", 0.6289, 0.7997, 0.74], ["O", 0.4381, 0.6717, 0.765], ["O", 0.7519, 0.2855, 0.7895], ["Zr", 0.8847, 0.3748, 0.5489], ["O", 0.5884, 0.3542, 0.5808], ["O", 0.9925, 0.1199, 0.6306], ["O", 0.4372, 0.402, 0.2639], ["O", 0.4374, 0.9824, 0.4368], ["O", 0.7425, 0.4379, 0.4388], ["O", 0.9301, 0.2836, 0.3499], ["Ta", 0.2341, 0.021, 0.8432], ["Zr", 0.2608, 0.5777, 0.7325], ["O", 0.1845, 0.6804, 0.4719], ["O", 0.4915, 0.744, 0.4284], ["Zr", 0.2957, 0.6173, 0.591], ["O", 0.9358, 0.3571, 0.4766], ["O", 0.9348, 0.7672, 0.4636], ["O", 0.0187, 0.3156, 0.2397], ["Zr", 0.6432, 0.7632, 0.6179], ["O", 0.1138, 0.8354, 0.5452], ["O", 0.2364, 0.1609, 0.3898], ["O", 0.4643, 0.0586, 0.6164], ["Zr", 0.026, 0.9726, 0.4229], ["Zr", 0.6178, 0.2856, 0.6454], ["O", 0.7274, 0.4667, 0.2808], ["Zr", 0.0769, 0.746, 0.345], ["Zr", 0.1653, 0.4887, 0.4776], ["O", 0.3227, 0.5751, 0.239], ["O", 0.7058, 0.6792, 0.2427], ["O", 0.8579, 0.5609, 0.7631], ["O", 0.4405, 0.3821, 0.5159], ["O", 0.6347, 0.9727, 0.769], ["O", 0.3238, 0.045, 0.9051], ["O", 0.4588, 0.5658, 0.6083], ["Zr", 0.4086, 0.3645, 0.5896], ["Zr", 0.1377, 0.3245, 0.3718], ["O", 0.8273, 0.5281, 0.5333], ["O", 0.7077, 0.9799, 0.607], ["O", 0.207, 0.2019, 0.217], ["O", 0.9466, 0.969, 0.5206], ["O", 0.6112, 0.5976, 0.4506], ["O", 0.4411, 0.0519, 0.8268], ["O", 0.4505, 0.1604, 0.2707], ["O", 0.4976, 0.7916, 0.569], ["Zr", 0.5955, 0.0257, 0.5554], ["O", 0.9372, 0.8236, 0.3697], ["O", 0.4656, 0.2369, 0.4493], ["O", 0.0761, 0.0155, 0.8714], ["O", 0.8162, 0.9297, 0.4301], ["O", 0.4044, 0.0745, 0.7245], ["Zr", 0.8022, 0.1153, 0.6624], ["Zr", 0.5688, 0.9393, 0.3941], ["O", 0.2121, 0.5182, 0.6594], ["Zr", 0.7891, 0.6354, 0.413], ["Ta", 0.1371, 0.3029, 0.6692], ["O", 0.5057, 0.75, 0.3377], ["O", 0.1605, 0.9441, 0.6429], ["O", 0.6821, 0.6543, 0.3545], ["Zr", 0.5875, 0.1197, 0.7683], ["O", 0.2421, 0.7625, 0.7162], ["O", 0.7084, 0.6967, 0.774], ["O", 0.8885, 0.176, 0.5416], ["Ta", 0.9902, 0.9365, 0.6708], ["Zr", 0.6184, 0.37, 0.5005], ["O", 0.3872, 0.9624, 0.5314], ["O", 0.1076, 0.5534, 0.7741], ["O", 0.1382, 0.1283, 0.6986], ["Zr", 0.0548, 0.1462, 0.5586], ["Zr", 0.48, 0.5799, 0.3806], ["O", 0.2076, 0.3349, 0.6034], ["Zr", 0.2327, 0.3603, 0.2574], ["Zr", 0.0646, 0.7054, 0.7602], ["Ta", 0.5401, 0.3481, 0.3016], ["O", 0.3012, 0.4916, 0.3309], ["Zr", 0.825, 0.7843, 0.2988], ["Ta", 0.5504, 0.0626, 0.2895], ["O", 0.1607, 0.2948, 0.509], ["O", 0.2674, 0.3814, 0.7233], ["O", 0.8641, 0.9721, 0.2857], ["Ta", 0.7036, 0.5571, 0.7307], ["Zr", 0.8736, 0.372, 0.4055], ["O", 0.9977, 0.7731, 0.286], ["O", 0.6526, 0.6672, 0.6837], ["O", 0.7361, 0.1441, 0.4218], ["O", 0.0921, 0.4651, 0.4068], ["H", 0.2676, 0.1619, 0.2196], ["H", 0.735, 0.5329, 0.2552], ["H", 0.9821, 0.3519, 0.2155], ["H", 0.6241, 0.6467, 0.2225], ["H", 0.2744, 0.0361, 0.935], ["H", 0.8083, 0.3871, 0.7848], ["H", 0.4778, 0.0459, 0.858], ["H", 0.9932, 0.0229, 0.8686]]}, "definitions": "The barrier for holes is the channel's valence edge less the insulator's, and that for electrons is the insulator's conduction edge less the channel's. By our own rule, the glass's valence edge passes over one filled level for every 20 anions, which in oxides usually puts it 0.2 to 0.7 eV under the highest, and with nitrogen can put it further. Its conduction edge passes over up to as many empty levels that are spread over fewer than ten atoms.", "run_times": ["r²SCAN and HSE06 on the channel in our DFT code, 2 runs (3 to 12 atoms): 22 to 28 s each on 16 vCPUs (AMD EPYC, Intel Xeon).", "melt, quench and vibrations of the glass with PET-MAD, 6 runs (93 atoms): 1,764 to 1,951 s each on 4 vCPUs (AMD EPYC).", "r²SCAN relaxation of the glass in our DFT code, 6 runs (93 atoms): 109 to 373 s each on 16 vCPUs (AMD EPYC, Intel Xeon).", "levels of the glass in our DFT code, once with HSE06 and twice with dielectric-dependent PBE0, 6 runs (93 atoms): 173 to 375 s each on 16 vCPUs (AMD EPYC).", "melt and quench of the film with PET-MAD, 16 runs (136 atoms): 1,076 to 2,406 s each on 4 vCPUs (AMD EPYC, Intel Xeon).", "relaxation of the sheet on the film with PET-MAD and D3, 16 runs (172 atoms): 397 to 988 s each on 4 vCPUs (AMD EPYC).", "r²SCAN+rVV10 relaxation of the stack in our DFT code, 16 runs (172 atoms): 67 to 182 s each on 16 vCPUs (AMD EPYC, Intel Xeon)."]}